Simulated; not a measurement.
{"formula": "CoWO3F2", "space_group": "Cmcm", "property": "lattice thermal conductivity", "of": {"temperature_K": 300}, "method": {"name": "the phonons' Boltzmann equation with three-phonon, four-phonon and isotope scattering but none by spins, and wave-like tunnelling between branches, on forces from r²SCAN+U", "program": "The DFT code, phono3py 4.13 and FourPhonon 1.3, with our own scripts for the force constants", "known_error": "In our test of r²SCAN near 300 K on 7 crystals with such strongly damped phonons, it was typically a factor of 1.4 from the measured value, and mostly too low. None of those was a metal or a magnet, or held hydrogen."}, "notes": ["The crystal is taken as perfectly ordered, and any mixing of its elements on one kind of site, as in a solid solution, would usually lower the conductivity, and greatly if their masses differ widely.", "The conductivity is a mean over directions, for the perfect lattice as it is at 0 K, whether or not that survives to this temperature.", "The force constants were fitted to the forces in 50 randomly displaced supercells, with Born charges found by perturbation theory with PBEsol+U, on the crystal as relaxed in that, with a U of 3.32 eV on Co and 6.2 eV on W.", "The strongest bonds set the cubic forces' share, which says little of a loosely held atom.", "The carriers' medians are weighted by the heat that each mode carries, and that of the free path needn't be the product of the other two. These medians follow whichever modes still carry the heat, so more scattering can raise them.", "Branches are counted from the lowest at each wavevector.", "The phonons' mesh has 550 wavevectors, and a listed mode's share of the heat is that of all its equivalent wavevectors together. The modes nearest Γ also stand for the longer waves that the mesh misses, so their shares, and those of the lowest frequencies, depend on the mesh. The four-phonon rates are sampled at random, so the lifetime and share of a mode that is scattered mostly that way can be far off.", "Tunnelling between branches is in the conductivity, and is left out of the shares of the heat and of the medians.", "An element's sites are numbered in the order in which the structure lists them.", "The heat capacity and the diffusivity too are the vibrations' alone.", "Wavevectors q are in the reciprocal axes of the conventional cell.", "The values leave out spin–orbit coupling.", "The remaining notes are on the crystal's structure and ground state.", "In our tests on oxides, the gap in r²SCAN with a U missed measured ones by 0.5 eV on average, and was about as often too wide as too narrow.", "r²SCAN+U can choose the wrong magnetic order, or give one to a crystal that really has none."], "caution": "Some of these results are doubtful; see the notes after them.", "structure": {"cell": {"a": 3.625, "b": 10.15, "c": 9.647}, "sites": [["Co", "4a", 0, 0, 0], ["W", "4c", 0, 0.2707, 0.25], ["O", "4c", 0, 0.8199, 0.25], ["O", "8f", 0, 0.1605, 0.1105], ["F", "8f", 0, 0.4319, 0.1072]], "relaxed_in": "r²SCAN+U (U = 2.3 eV on Co and 3 eV on W)", "starting_structure": "a calculated one from the Open Quantum Materials Database"}, "values": {"conductivity_W_per_m_K": 2.3, "conductivity_by_axis_W_per_m_K": {"a": 2.8, "b": 2.1, "c": 1.9}, "isotopically_pure_conductivity_W_per_m_K": 2.3, "conductivity_in_100_nm_grains_W_per_m_K": 2.1, "conductivity_by_axis_within_one_100_nm_grain_W_per_m_K": {"a": 2.7, "b": 1.9, "c": 1.7}, "frequency_below_which_heat_is_carried_in_100_nm_grains_cm-1": {"50%": 83, "90%": 739}, "percent_of_heat_by_the_lowest_three_branches_in_100_nm_grains": 44, "lattice_thermal_diffusivity_mm2_per_s": 0.89, "isochoric_heat_capacity_MJ_per_m3_K": 2.56, "heat_carriers": {"median_free_path_nm": 5.5, "median_speed_km_per_s": 2.6, "median_lifetime_ps": 2.1, "percent_of_heat_capacity_that_carries_half_the_heat": 2.1}, "frequency_below_which_heat_is_carried_cm-1": {"50%": 75, "90%": 736}, "percent_of_heat_by_frequency_cm-1": {"0 to 100": 66, "100 to 200": 13, "200 to 300": 5, "300 to 400": 4, "400 to 500": 1, "500 to 600": 0, "600 to 700": 0, "700 to 800": 5, "800 to 900": 4, "over 900": 2}, "percent_of_heat_by_branch": {"1": 15, "2": 17, "3": 17, "4": 8, "5": 9, "6": 3, "7 to 42": 31}, "modes_that_carry_the_most_heat": [{"branch": 1, "at": "q = (0, 1/5, 1/5)", "equivalent_wavevectors": 4, "frequency_cm-1": 18, "speed_km_per_s": 1.9, "lifetime_ps": 62, "percent_of_heat": 3.2}, {"branch": 3, "at": "q = (0, 0, 1/5)", "equivalent_wavevectors": 2, "frequency_cm-1": 28, "speed_km_per_s": 3.8, "lifetime_ps": 22, "percent_of_heat": 2.7}, {"branch": 3, "at": "q = (0, 1/5, 0)", "equivalent_wavevectors": 2, "frequency_cm-1": 32, "speed_km_per_s": 4.8, "lifetime_ps": 14, "percent_of_heat": 2.4}, {"branch": 4, "at": "q = (1/11, 1/5, 1/5)", "equivalent_wavevectors": 8, "frequency_cm-1": 66, "speed_km_per_s": 4.8, "lifetime_ps": 2.6, "percent_of_heat": 1.6}, {"branch": 2, "at": "q = (1/11, 1/5, 1/5)", "equivalent_wavevectors": 8, "frequency_cm-1": 44, "speed_km_per_s": 3.1, "lifetime_ps": 5.7, "percent_of_heat": 1.6}, {"branch": 2, "at": "q = (0, 2/5, 1/5)", "equivalent_wavevectors": 4, "frequency_cm-1": 38, "speed_km_per_s": 4.0, "lifetime_ps": 7.7, "percent_of_heat": 1.4}, {"branch": 2, "at": "q = (0, 1/5, 2/5)", "equivalent_wavevectors": 4, "frequency_cm-1": 36, "speed_km_per_s": 3.7, "lifetime_ps": 8.8, "percent_of_heat": 1.4}, {"branch": 2, "at": "q = (0, 1/5, 0)", "equivalent_wavevectors": 2, "frequency_cm-1": 26, "speed_km_per_s": 3.8, "lifetime_ps": 11, "percent_of_heat": 1.2}], "heat_capacity_weighted_anharmonic_linewidth_percent_of_frequency": 7.5, "cubic_forces_at_classical_thermal_displacements_percent_of_harmonic": 14, "four_phonon_percent_of_heat_carrying_phonons_scattering": 18, "tunnelling_percent_of_conductivity": 23}, "ground_state": {"method": "r²SCAN+U", "program": "dft", "energy_above_hull_meV_per_atom": 17, "magnetic_order": "antiferromagnetic"}, "notes_on_the_results": {"notes": ["The forces are those of the antiferromagnetic state that was calculated, at 0 K. Its spins or orbitals then have less symmetry than the crystal, so the fit averages the force constants over their domains, and misses the harmonic forces by 0.8%. Heat that the spins carry is left out, and so is their scattering of phonons. That scattering would lower the lattice's part, above all where the spins are disordered. In our test at 300 K, MnF₂, MnO and MnTe, and NiO and Fe₂O₃ with a U, came out at 0.7 to 1.4 times their measured conductivities, but Cr₂O₃ at 3.4 times.", "The conductivity would be 19% higher without four-phonon scattering, and unchanged in the relaxation-time approximation.", "Our own correction for the longest sound waves, which phono3py's mesh samples poorly, gives 7% of the conductivity.", "The grains' walls are taken to scatter every phonon. The conductivity in grains includes 0.52 W/(m K) of tunnelling, which was calculated again with the walls' scattering added to the modes' widths. The values by axis within one grain include tunnelling.", "Tunnelling isn't calculated again for the mean values without four-phonon scattering and with one isotope of each element, but is held at 0.52 W/(m K).", "By the fitted force constants, the lowest optical mode at Γ is 57 cm⁻¹, with 40% of its kinetic energy on O (39% on O2), 34% on W and 26% on F; and the lowest mode of the waves that double the cell, at q = (0, 0, 1/2), is 39 cm⁻¹, moving the atoms mostly along a, with 63% of its kinetic energy on W, 14% on O, 13% on Co and 10% on F. Under 40 cm⁻¹ the fit can be off by tens of cm⁻¹, and can hide a weak instability. A mode can be low because its atoms are heavy, so these shares needn't show which atom is held most loosely.", "At 300 K its phonons are strongly damped. Heat then also shifts their frequencies, which is left out, and can change the value by a third or more.", "A separate calculation of its harmonic spectrum, by frozen waves, found no imaginary mode at its own wavevectors.", "The remaining notes are on the crystal's structure and ground state.", "The crystal's relaxation began in space group P2_1/m with 14 atoms in the primitive cell, and ended within 0.03 Å of the higher symmetry of space group Cmcm."]}, "run_times": {"this_property": ["Drawing of randomly displaced supercells: 3 s on 4 vCPUs (AMD EPYC).", "r²SCAN+U single point, 54 runs (spin-polarised): from 46 s (84 atoms, 3 k-points) to 9.0 min (140 atoms, 4 k-points) on 16 vCPUs, summing to 2.8 h.", "PBEsol+U single point, 2 runs (28 atoms, 36 k-points, spin-polarised): 28 to 41 s each on 4 vCPUs (AMD EPYC).", "PBEsol+U single point (28 atoms, 120 k-points, spin-polarised): 29 s on 16 vCPUs (AMD EPYC).", "PBEsol+U search for the lowest filling of the orbitals (28 atoms, 8 k-points, spin-polarised, light settings): 6.0 min on 4 vCPUs (AMD EPYC).", "PBEsol+U relaxation (28 atoms, 36 k-points, spin-polarised, 7 steps): 28 s on 16 vCPUs (AMD EPYC).", "PBEsol+U single point with band energies, 2 runs (28 atoms, 120 k-points, spin-polarised): 34 s (bands at 51 k-points) and 37 s (bands at 77 k-points) on 16 vCPUs (AMD EPYC).", "PBEsol+U DFPT permittivity and Born charges with their ground state (28 atoms, 40 k-points, further k-points of its own for the field's response, spin-polarised): 4.6 min on 16 vCPUs (AMD EPYC).", "phono3py and FourPhonon, phonon Boltzmann transport with three-phonon scattering and randomly sampled four-phonon processes, after a fit of force constants to given forces (14 atoms, 550 three-phonon q-points): 4.5 min on 16 vCPUs (AMD EPYC).", "Together these used 49 vCPU-hours."]}}